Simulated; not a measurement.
{"material": "amorphous Be₀.₇In₀.₃O₁.₁₅ on Si", "family": "amorphous insulators on silicon, germanium and other cubic channels", "design": {"channel": "Si", "host": "Be", "guest": "In", "share": 0.3, "nitrogen": 0}, "what": "one cell of amorphous Be₀.₇In₀.₃O₁.₁₅", "formula": "Be46In20O76", "method": "Quenched from the melt with the learned potential PET-MAD, which also gave the vibrations, and relaxed with its cell in r²SCAN (our DFT code). The gap with vibrations is from one snapshot, so its difference from the gap at rest is noisy. A gap is at Γ. It passes over one filled level for every 20 anions, and up to as many empty ones that are spread over fewer than ten atoms. The optical permittivity is from r²SCAN in VASP.", "check_against_measurements": {"summary": "This method failed its check, against internal photoemission from one group on 12 channels and photoemission from seven groups on silicon. Between channels, a change in the insulator's conduction edge over the channel's valence edge was 0.68 eV off (root mean square), where 0.5 was allowed and predicting no change gives 0.70. A change of insulator was 0.69 eV off for electrons, against 0.64, and 0.87 for holes, against 0.92. Without silica, both were about twice as far off as predicting no change. Against internal photoemission, the conduction edges of insulators other than silica lay 0.5 eV too low on silicon, on average, and 0.5 eV too high on germanium. Barriers for holes were 0.7 eV too high on average, and Al₂O₃'s and HfO₂'s on silicon 0.9 to 2.3 eV too high. Nine of the alloy channels weren't compared, SiGe among them. The channel's gap, which the barrier for electrons subtracts, is unchecked, as are the density, the permittivity and the bonds.", "properties": {}}, "caveats": ["By our own rule, a cell is partly crystallised if its cations' strongest Bragg peak is over half a perfect crystal's. Glassy ones have 0.15 to 0.4 of it, and some lie between.", "The hybrid's gaps of these glasses can miss those of real films by about 2 eV either way. Silica's is 9.9 eV against a measured 8.9 (Afanas'ev and Stesmans, 2000)."], "quench_ps": 15.0, "partly_crystallised": false, "density_g_cm3": 4.538, "optical_permittivity_zz": 3.388, "gap_ev": {"r2scan": 2.775, "hse06": 3.836, "dielectric_dependent_pbe0": 5.006, "dielectric_dependent_pbe0_with_vibrations": 4.535}, "cations": {"Be": {"anions_around": 3.696, "median_bond_angstrom": 1.623}, "In": {"anions_around": 5.3, "median_bond_angstrom": 2.157}}, "largest_force_left_ev_angstrom": 0.044, "structure_from_learned_potential": {"lattice_angstrom": [[11.368, 0.0, 0.0], [0.0, 11.368, 0.0], [0.0, 0.0, 11.368]], "sites_fractional": [["In", 0.7536, 0.478, 0.4304], ["In", 0.4685, 0.0547, 0.3046], ["Be", 0.9681, 0.3295, 0.1574], ["Be", 0.2452, 0.6211, 0.8518], ["O", 0.025, 0.0428, 0.6061], ["Be", 0.325, 0.0686, 0.5818], ["Be", 0.1576, 0.455, 0.7103], ["O", 0.9671, 0.1996, 0.2031], ["O", 0.9976, 0.2053, 0.7829], ["Be", 0.7991, 0.6178, 0.8597], ["O", 0.8569, 0.9924, 0.1374], ["Be", 0.2471, 0.1955, 0.1547], ["Be", 0.6289, 0.5073, 0.0604], ["O", 0.715, 0.9477, 0.9708], ["O", 0.3507, 0.159, 0.6849], ["Be", 0.9431, 0.8668, 0.3962], ["Be", 0.2773, 0.944, 0.134], ["O", 0.8227, 0.3463, 0.7801], ["O", 0.0339, 0.4451, 0.7806], ["Be", 0.2958, 0.2385, 0.3751], ["O", 0.7371, 0.1815, 0.1835], ["O", 0.4298, 0.9978, 0.5115], ["In", 0.6748, 0.2325, 0.7124], ["O", 0.8328, 0.1278, 0.3904], ["Be", 0.4822, 0.615, 0.1971], ["O", 0.634, 0.2559, 0.9207], ["O", 0.2107, 0.2029, 0.866], ["Be", 0.3397, 0.1339, 0.8162], ["Be", 0.3246, 0.4196, 0.1985], ["O", 0.8565, 0.6018, 0.3236], ["O", 0.5155, 0.6242, 0.7914], ["O", 0.6402, 0.0092, 0.3456], ["In", 0.2628, 0.3706, 0.9391], ["Be", 0.0838, 0.254, 0.2772], ["O", 0.0787, 0.3793, 0.2138], ["O", 0.5614, 0.8651, 0.1437], ["O", 0.2651, 0.085, 0.0746], ["O", 0.493, 0.8428, 0.8692], ["O", 0.0207, 0.5999, 0.1609], ["In", 0.8485, 0.5979, 0.1052], ["O", 0.2289, 0.5253, 0.1711], ["O", 0.4385, 0.2226, 0.3653], ["O", 0.2391, 0.9542, 0.6193], ["Be", 0.9558, 0.3362, 0.7735], ["O", 0.4385, 0.4847, 0.2378], ["O", 0.0311, 0.9552, 0.3412], ["In", 0.6644, 0.6815, 0.674], ["Be", 0.395, 0.1423, 0.0431], ["O", 0.2622, 0.4956, 0.7926], ["O", 0.0793, 0.5335, 0.3758], ["Be", 0.7796, 0.4455, 0.6865], ["Be", 0.7552, 0.3364, 0.2018], ["O", 0.3884, 0.7163, 0.2078], ["In", 0.6659, 0.8186, 0.2781], ["Be", 0.1076, 0.957, 0.6622], ["Be", 0.7764, 0.1696, 0.5038], ["O", 0.4806, 0.6046, 0.5367], ["O", 0.5918, 0.6179, 0.2935], ["O", 0.8212, 0.1507, 0.6265], ["Be", 0.2452, 0.8968, 0.7599], ["Be", 0.5047, 0.2952, 0.9189], ["Be", 0.1289, 0.2309, 0.761], ["O", 0.7331, 0.7468, 0.8486], ["Be", 0.2919, 0.2607, 0.6082], ["In", 0.616, 0.776, 0.991], ["Be", 0.1961, 0.0769, 0.9427], ["O", 0.3533, 0.649, 0.9313], ["Be", 0.8987, 0.2369, 0.3423], ["O", 0.8179, 0.3459, 0.3228], ["O", 0.1045, 0.8904, 0.7785], ["O", 0.6351, 0.4048, 0.6711], ["Be", 0.5719, 0.4628, 0.2676], ["O", 0.7916, 0.5707, 0.7323], ["O", 0.4942, 0.1097, 0.1248], ["Be", 0.1028, 0.4902, 0.1188], ["O", 0.2788, 0.747, 0.4279], ["O", 0.4548, 0.4224, 0.9083], ["Be", 0.3736, 0.7889, 0.3295], ["Be", 0.5507, 0.2701, 0.4301], ["O", 0.6152, 0.0652, 0.7331], ["Be", 0.466, 0.566, 0.9333], ["O", 0.3827, 0.3664, 0.5789], ["Be", 0.0372, 0.5226, 0.8971], ["O", 0.7268, 0.5282, 0.969], ["O", 0.2562, 0.169, 0.4936], ["O", 0.268, 0.3841, 0.3452], ["In", 0.0367, 0.4039, 0.5236], ["O", 0.2004, 0.1787, 0.2782], ["O", 0.8608, 0.1761, 0.9876], ["O", 0.3569, 0.9225, 0.2578], ["O", 0.9033, 0.0115, 0.8056], ["Be", 0.8359, 0.7077, 0.4237], ["In", 0.6059, 0.0101, 0.5509], ["Be", 0.1648, 0.4622, 0.2924], ["O", 0.357, 0.8748, 0.0439], ["O", 0.6378, 0.1954, 0.5063], ["O", 0.422, 0.189, 0.9188], ["O", 0.8596, 0.4178, 0.5659], ["In", 0.4036, 0.4746, 0.4323], ["Be", 0.0118, 0.9343, 0.8743], ["O", 0.9696, 0.7558, 0.4763], ["O", 0.3096, 0.3076, 0.1103], ["Be", 0.931, 0.0999, 0.691], ["Be", 0.7387, 0.0958, 0.3002], ["Be", 0.9515, 0.1184, 0.8977], ["In", 0.4622, 0.4729, 0.7011], ["O", 0.6717, 0.8587, 0.6295], ["O", 0.7078, 0.6525, 0.4896], ["O", 0.0257, 0.2587, 0.4082], ["Be", 0.007, 0.7215, 0.9351], ["Be", 0.3902, 0.913, 0.9214], ["In", 0.3814, 0.8201, 0.5607], ["In", 0.6506, 0.1041, 0.0339], ["O", 0.9548, 0.8428, 0.9732], ["O", 0.1461, 0.5334, 0.5955], ["In", 0.7354, 0.9327, 0.788], ["O", 0.1644, 0.3135, 0.657], ["In", 0.7884, 0.3487, 0.9548], ["O", 0.5041, 0.7918, 0.406], ["In", 0.244, 0.6978, 0.0828], ["In", 0.028, 0.954, 0.1457], ["O", 0.8629, 0.396, 0.1119], ["Be", 0.4305, 0.8433, 0.1552], ["Be", 0.9849, 0.5811, 0.2908], ["In", 0.1271, 0.6767, 0.4903], ["O", 0.7712, 0.764, 0.1091], ["O", 0.1333, 0.6662, 0.9188], ["Be", 0.4251, 0.7325, 0.82], ["O", 0.5343, 0.6042, 0.0553], ["Be", 0.8272, 0.8849, 0.0441], ["O", 0.8149, 0.8331, 0.3686], ["Be", 0.8649, 0.1354, 0.1241], ["O", 0.6483, 0.419, 0.1616], ["Be", 0.5676, 0.6656, 0.4319], ["O", 0.0619, 0.0441, 0.9611], ["O", 0.0984, 0.4421, 0.9923], ["O", 0.5829, 0.4012, 0.3956], ["O", 0.1692, 0.8551, 0.1438], ["O", 0.3227, 0.7734, 0.7325], ["O", 0.9265, 0.6107, 0.9251], ["O", 0.2988, 0.9958, 0.8572], ["In", 0.0966, 0.0868, 0.4462]]}, "structure_after_r2scan": {"lattice_angstrom": [[11.568, 0.006, 0.342], [0.006, 10.934, 0.337], [0.342, 0.337, 11.38]], "sites_fractional": [["In", 0.7472, 0.4697, 0.4462], ["In", 0.4654, 0.0525, 0.3159], ["Be", 0.0037, 0.3338, 0.1128], ["Be", 0.2647, 0.6336, 0.8359], ["O", 0.0081, 0.0144, 0.6073], ["Be", 0.3041, 0.0439, 0.5865], ["Be", 0.1723, 0.462, 0.6997], ["O", 0.0025, 0.1881, 0.1673], ["O", 0.0043, 0.208, 0.7586], ["Be", 0.8136, 0.6307, 0.8469], ["O", 0.8604, 0.9959, 0.1318], ["Be", 0.2349, 0.1916, 0.1593], ["Be", 0.6455, 0.5206, 0.0651], ["O", 0.7218, 0.9567, 0.9756], ["O", 0.3614, 0.1334, 0.6818], ["Be", 0.9222, 0.8735, 0.3983], ["Be", 0.2734, 0.9454, 0.1381], ["O", 0.8307, 0.3614, 0.7852], ["O", 0.0576, 0.4358, 0.7892], ["Be", 0.2848, 0.2309, 0.3843], ["O", 0.7605, 0.1973, 0.1757], ["O", 0.4138, 0.9714, 0.5271], ["In", 0.6913, 0.248, 0.7283], ["O", 0.8109, 0.1172, 0.4016], ["Be", 0.4792, 0.6116, 0.1986], ["O", 0.6364, 0.2586, 0.94], ["O", 0.211, 0.2038, 0.8562], ["Be", 0.3356, 0.1304, 0.8173], ["Be", 0.3357, 0.4194, 0.1719], ["O", 0.8572, 0.5996, 0.3273], ["O", 0.5213, 0.6496, 0.7438], ["O", 0.639, 0.0198, 0.2791], ["In", 0.2661, 0.3692, 0.9266], ["Be", 0.0702, 0.2454, 0.2749], ["O", 0.0786, 0.3804, 0.2219], ["O", 0.5551, 0.8647, 0.1316], ["O", 0.2538, 0.0855, 0.0746], ["O", 0.4908, 0.8509, 0.8604], ["O", 0.0302, 0.6062, 0.1553], ["In", 0.8701, 0.6107, 0.0854], ["O", 0.2367, 0.5189, 0.1634], ["O", 0.4267, 0.2198, 0.3812], ["O", 0.2164, 0.9402, 0.6376], ["Be", 0.9615, 0.3427, 0.7737], ["O", 0.4401, 0.4662, 0.2334], ["O", 0.0224, 0.9547, 0.3435], ["In", 0.6824, 0.7118, 0.6618], ["Be", 0.3841, 0.1583, 0.0473], ["O", 0.2791, 0.4992, 0.7766], ["O", 0.081, 0.544, 0.3674], ["Be", 0.8041, 0.4635, 0.6801], ["Be", 0.7778, 0.3466, 0.2052], ["O", 0.3812, 0.7099, 0.2116], ["In", 0.6616, 0.8201, 0.2671], ["Be", 0.0869, 0.9315, 0.6763], ["Be", 0.7452, 0.1275, 0.5212], ["O", 0.4552, 0.5984, 0.5221], ["O", 0.581, 0.6123, 0.2909], ["O", 0.8109, 0.1364, 0.6365], ["Be", 0.2319, 0.882, 0.7692], ["Be", 0.5099, 0.2912, 0.9233], ["Be", 0.1332, 0.2437, 0.7541], ["O", 0.7409, 0.7614, 0.8407], ["Be", 0.3075, 0.2496, 0.6056], ["In", 0.6202, 0.7831, 0.9827], ["Be", 0.1924, 0.0733, 0.9426], ["O", 0.3645, 0.6423, 0.9298], ["Be", 0.8804, 0.2376, 0.3852], ["O", 0.8182, 0.3463, 0.3331], ["O", 0.0868, 0.8558, 0.7986], ["O", 0.6554, 0.4205, 0.6541], ["Be", 0.5787, 0.4577, 0.2714], ["O", 0.8078, 0.5938, 0.7176], ["O", 0.4774, 0.1268, 0.1312], ["Be", 0.1091, 0.4908, 0.1221], ["O", 0.2668, 0.7577, 0.4307], ["O", 0.4613, 0.4241, 0.9062], ["Be", 0.3655, 0.7908, 0.3284], ["Be", 0.5278, 0.2685, 0.4653], ["O", 0.6065, 0.089, 0.7842], ["Be", 0.4624, 0.5535, 0.9568], ["O", 0.4167, 0.3416, 0.575], ["Be", 0.0523, 0.5234, 0.8984], ["O", 0.7385, 0.5431, 0.964], ["O", 0.2466, 0.1516, 0.505], ["O", 0.2438, 0.3788, 0.3786], ["In", 0.0569, 0.401, 0.512], ["O", 0.1971, 0.1745, 0.2885], ["O", 0.8853, 0.1954, 0.9759], ["O", 0.3542, 0.9259, 0.2548], ["O", 0.9095, 0.0145, 0.8142], ["Be", 0.8268, 0.7061, 0.4133], ["In", 0.5316, 0.0319, 0.6385], ["Be", 0.1661, 0.459, 0.2931], ["O", 0.3536, 0.8726, 0.0455], ["O", 0.6149, 0.1749, 0.5297], ["O", 0.4144, 0.1926, 0.9132], ["O", 0.8805, 0.4246, 0.5641], ["In", 0.3944, 0.4618, 0.4229], ["Be", 0.0035, 0.9332, 0.8888], ["O", 0.944, 0.7572, 0.4831], ["O", 0.3098, 0.3024, 0.1024], ["Be", 0.9314, 0.0968, 0.6889], ["Be", 0.7439, 0.1028, 0.2903], ["Be", 0.9617, 0.1258, 0.8886], ["In", 0.4761, 0.48, 0.6859], ["O", 0.6682, 0.9004, 0.634], ["O", 0.6905, 0.6547, 0.4833], ["O", 0.0123, 0.2433, 0.4122], ["Be", 0.0291, 0.7364, 0.9028], ["Be", 0.3859, 0.9124, 0.9197], ["In", 0.3786, 0.7803, 0.5624], ["In", 0.6429, 0.0902, 0.0728], ["O", 0.9549, 0.8336, 0.9842], ["O", 0.1471, 0.544, 0.5877], ["In", 0.7424, 0.9565, 0.7889], ["O", 0.1887, 0.3192, 0.647], ["In", 0.7868, 0.354, 0.9665], ["O", 0.4967, 0.793, 0.3938], ["In", 0.241, 0.7028, 0.0799], ["In", 0.0301, 0.9713, 0.1523], ["O", 0.8822, 0.403, 0.1085], ["Be", 0.4272, 0.8424, 0.1536], ["Be", 0.9821, 0.5783, 0.2858], ["In", 0.1062, 0.6906, 0.478], ["O", 0.7644, 0.7603, 0.1086], ["O", 0.1476, 0.6517, 0.9179], ["Be", 0.4345, 0.7329, 0.8159], ["O", 0.5371, 0.6021, 0.0557], ["Be", 0.8318, 0.8864, 0.0472], ["O", 0.8053, 0.8375, 0.356], ["Be", 0.8788, 0.144, 0.1095], ["O", 0.667, 0.4281, 0.1669], ["Be", 0.5576, 0.6623, 0.4229], ["O", 0.0625, 0.0426, 0.9537], ["O", 0.094, 0.4225, 0.0051], ["O", 0.5804, 0.3946, 0.4015], ["O", 0.1645, 0.8571, 0.1519], ["O", 0.3128, 0.7584, 0.7474], ["O", 0.9425, 0.6175, 0.9022], ["O", 0.2862, 0.9862, 0.8597], ["In", 0.0953, 0.0707, 0.451]]}, "run_times": ["r²SCAN and HSE06 on the channel's crystal in our DFT code (8 atoms): 26 s on 16 vCPUs (Intel Xeon).", "melt, quench and vibrations of the glass with PET-MAD, 6 runs (142 atoms): 2,126 to 3,503 s each on 4 vCPUs (AMD EPYC, Intel Xeon).", "r²SCAN relaxation of the glass in our DFT code, 6 runs (142 atoms): 213 to 849 s each on 16 vCPUs (AMD EPYC).", "levels of the glass in our DFT code, once with HSE06 and twice with dielectric-dependent PBE0, 6 runs (142 atoms): 196 to 513 s each on 16 vCPUs (AMD EPYC).", "melt and quench of the insulator on the channel with PET-MAD, 10 runs (261 atoms): 742 to 6,594 s each on 16 vCPUs (AMD EPYC, Intel Xeon).", "r²SCAN relaxation of the stack in our DFT code, 10 runs (261 atoms): 170 to 420 s each on 16 vCPUs (AMD EPYC, Intel Xeon)."]}